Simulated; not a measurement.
{"formula": "Rb4Hf3S14", "space_group": "C2/c", "property": "electric field gradients and quadrupole couplings", "method": {"name": "r²SCAN+rVV10", "program": "dft", "known_error": "In our tests on 74 crystals, 83 quadrupole couplings of various elements lay typically 10% from the measured ones, and within 25% four times in five, though small ones can be far off."}, "notes": ["The gradients are for atoms at rest. Vzz is the tensor's principal value of largest size. A coupling is the size of eQVzz/h, for the isotope's tabulated quadrupole moment Q (Stone, IAEA, INDC(NDS)-0833, 2021). A site's number counts its element's sites in the structure's order.", "Spin–orbit coupling is left out, which can move the gradients at and beside Hf. In our tests it moved some heavy elements' by next to nothing, and Bi's in Bi₂Se₃ by over half.", "The remaining notes are on the crystal's structure and ground state.", "The gap in r²SCAN+rVV10 is typically 20 to 30% too narrow, by our tests."], "caution": "Some of these results are doubtful; see the notes after them.", "structure": {"cell": {"a": 21.517, "b": 8.192, "c": 13.322, "beta": 111.12}, "sites": [["Rb", "8f", 0.0638, 0.2417, 0.1458], ["Rb", "8f", 0.2051, 0.3196, 0.6106], ["Hf", "4e", 0, 0.7381, 0.25], ["Hf", "8f", 0.1681, 0.2494, 0.9119], ["S", "8f", 0.0428, 0.344, 0.6017], ["S", "8f", 0.0675, 0.0759, 0.9183], ["S", "8f", 0.0847, 0.4886, 0.8689], ["S", "8f", 0.098, 0.1591, 0.7035], ["S", "8f", 0.1436, 0.0584, 0.3935], ["S", "8f", 0.1702, 0.4759, 0.3313], ["S", "8f", 0.219, 0.2861, 0.1054]], "relaxed_in": "r²SCAN+rVV10", "starting_structure": "a measured one from the Crystallography Open Database"}, "values": {"sites": {"Rb1": {"Vzz_1e21_V_per_m2": 4.1, "asymmetry": 0.23, "Vzz_axis": "at 80° to its shortest bond (to S)", "isotope": "87Rb", "quadrupole_coupling_size_MHz": 13.2, "highest_NQR_line_MHz": 6.68}, "Rb2": {"Vzz_1e21_V_per_m2": -2.26, "asymmetry": 0.44, "Vzz_axis": "along b (towards a neighbouring S)", "isotope": "87Rb", "quadrupole_coupling_size_MHz": 7.3, "highest_NQR_line_MHz": 3.77}, "Hf1": {"Vzz_1e21_V_per_m2": -19.6, "asymmetry": 0.5, "isotope": "177Hf", "quadrupole_coupling_size_MHz": 1600, "highest_NQR_line_MHz": 334}, "Hf2": {"Vzz_1e21_V_per_m2": 4.82, "asymmetry": 0.83, "isotope": "177Hf", "quadrupole_coupling_size_MHz": 392, "highest_NQR_line_MHz": 77.9}, "S1": {"Vzz_1e21_V_per_m2": 23.2, "asymmetry": 0.44, "isotope": "33S", "quadrupole_coupling_size_MHz": 38.9, "highest_NQR_line_MHz": 20.1}, "S2": {"Vzz_1e21_V_per_m2": 23.3, "asymmetry": 0.14, "isotope": "33S", "quadrupole_coupling_size_MHz": 39.2, "highest_NQR_line_MHz": 19.6}, "S3": {"Vzz_1e21_V_per_m2": 22.4, "asymmetry": 0.18, "isotope": "33S", "quadrupole_coupling_size_MHz": 37.5, "highest_NQR_line_MHz": 18.9}, "S4": {"Vzz_1e21_V_per_m2": 24.1, "asymmetry": 0.23, "isotope": "33S", "quadrupole_coupling_size_MHz": 40.5, "highest_NQR_line_MHz": 20.4}, "S5": {"Vzz_1e21_V_per_m2": 24.7, "asymmetry": 0.29, "isotope": "33S", "quadrupole_coupling_size_MHz": 41.4, "highest_NQR_line_MHz": 21.0}, "S6": {"Vzz_1e21_V_per_m2": 26.3, "asymmetry": 0.24, "isotope": "33S", "quadrupole_coupling_size_MHz": 44.1, "highest_NQR_line_MHz": 22.3}, "S7": {"Vzz_1e21_V_per_m2": 2.92, "asymmetry": 0.77, "isotope": "33S", "quadrupole_coupling_size_MHz": 4.9, "highest_NQR_line_MHz": 2.68}}}, "ground_state": {"method": "r²SCAN+rVV10", "program": "dft", "energy_above_hull_meV_per_atom": 0, "magnetic_order": "none"}, "notes_on_the_results": {"notes": ["Where the asymmetry is near 1, Vzz's sign and axis say little."]}, "run_times": {"this_property": ["r²SCAN+rVV10 single point with electric field gradients (42 atoms, 36 k-points): 30 s on 16 vCPUs (AMD EPYC)."]}}